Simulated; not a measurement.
{"title": "A matched pair for the selective deposition of Mo: Mo(C₆H₆)₂, with aniline as the inhibitor, on TiN(100) and on Al₂O₃", "precursor": "Mo(C₆H₆)₂ [bis(benzene)molybdenum]", "inhibitor": "aniline", "co-reactant": "H₂ [hydrogen]", "series": ["Selective deposition: each precursor, after aniline, on two surfaces. The first is bare TiN(100), and the second is amorphous Al₂O₃ with 7.2 OH per nm²", "Selective deposition: Mo(C₆H₆)₂ [bis(benzene)molybdenum], after each inhibitor, on two surfaces. The first is bare TiN(100), and the second is amorphous Al₂O₃ with 7.2 OH per nm²"], "method": "Plane-wave PAW DFT, on periodic slabs. Learned potentials quenched any glass and proposed the poses and paths, and r²SCAN+rVV10 refined the lowest, so it gives the structures, bond lengths and charges. The other functionals' energies are single points on those structures, with hybrids only where the slab has a gap. A lower pose or path may exist, and only a few sorts of first reaction were searched. On a layer those were up to three sorts at what is left of the surface, and one attack on the inhibitor.", "known_errors": "Such calculations failed our test of whether they predict a measured selectivity. A kinetic rule, which we fixed beforehand, turned their energies into a call of growth on one surface, on the other, or with no selectivity. It was right for 22 of 50 published cases (44%), where always saying “no selectivity” is right for 25. Of the 25 selective cases it got 6 and had 3 backwards, and it called 9 of the other 25 selective. Where all the functionals agreed it was right for 19 of 38. On 24 further cases it got 11, as does that same guess. This tests the slabs, the energies and that rule together, and says nothing of any one energy's accuracy. The simpler comparisons of rates that are given here weren't tested themselves, and neither they nor the methods' agreement should be read as a forecast of whether or where a film grows. Each surface is one small, ideal patch, which is taken to stay as it is. A rate is that of the most reactive site that was found, however scarce, so a face with few such sites can seem as reactive as one with many. Steps, grain boundaries, dirt, later reactions, the precursor's decomposition in the gas and the growth of nuclei are left out, so a ratio of first steps' rates isn't a film's selectivity. This method's transition states missed our check against measurements: r²SCAN+rVV10 put 18 of 19, mostly of small molecules on silicon and metals, lower against the gas than experiments do, and was off by 0.38 eV on average (76% of their mean size, or 3.7 decades in a rate at 250 °C), and rev-vdW-DF2 by 0.30 eV (59%). A second check judged r²SCAN+rVV10's mean errors by pass marks that we fixed beforehand. Its measurements are mostly of small molecules, and its desorptions mostly of weakly bound ones, near 200 K. The 55 free-energy barriers to desorption from metals were 22% off, mostly too high, which passes, but is no better than guessing one value for all (rev-vdW-DF2 was 30% off, mostly too low, and misses). Without Au and Ag r²SCAN+rVV10's error is 32%, which would miss. The 31 on bare oxides and graphite were 18% off, which passes (rev-vdW-DF2 was 29% off, and misses). The 20 prefactors of desorption were 1.5 decades off, mostly too high, which only just passes, but is no better than guessing one value for all. The 16 free-energy barriers to a first reaction on metals were 26% off, mostly too low, which misses (rev-vdW-DF2 was 26% off, mostly too low, and misses). The 14 free-energy barriers to a layer's decomposition on metals were 51% off, mostly too high, which misses, and is no better than guessing one value for all (rev-vdW-DF2 was 50% off, and misses). The worst was four times too high, in a perfect layer that left its fragments no free site, and 3 more layers gave no value. The 10 chances that a precursor reacts at a collision were 4.2 decades off, too high in 8, which misses, and is no better than guessing one value for all (rev-vdW-DF2 was 4.0 decades off, too high in 8, and misses). About half of those references are our estimates from the dose that saturates a face, whereas the calculation is for its best site. The 12 chances that H₂ or CH₄ reacts at a collision with a metal were 1.6 decades off, too high in 12, which passes (rev-vdW-DF2 was 1.0 decades off, too high in 10, and passes). The 43 full layers' densities were 27% off, which misses. On metals the outcome was right for 42 of 43 molecules that react on heating, and 18 of 27 that leave whole, which misses. Another 5 of its slowest cases hadn't ended. No rate was checked for a precursor of Mo, Ru or Hf, on a native oxide, or for any precursor on a layer. The Al₂O₃ slab isn't in its lowest form. The values here count from the slab as it was prepared, unless they say otherwise.", "definitions": "Energies are electronic ones, in eV, with no zero-point term. A binding energy, a top and a reaction energy count from the surface and the molecule apart, and are negative where they lie lower. A reaction's top is its highest saddle, or what stands in for one, and its products may lie higher still. Its barrier is that top above the whole molecule's bound state, as it's given. No barrier was searched between that state and the gas or a path's start, so the desorption barrier is taken as the binding's size. A reaction's values are those of the site where its path was followed, and its product may lie lower at another. A table of the fastest reaction's rates takes each method's own fastest at each temperature. But on a layer each reaction's way in from the gas was followed too, and gives the top where it's the harder step. A layer's loss counts from the intact layer, with any co-reactant apart. It's that of one of the better-held molecules, so a weaker one may go sooner, and the last ones later. A method that has no value for it is given r²SCAN+rVV10's in the fates. Those and the uptakes are a freshly dosed layer's, before any co-reactant. A star marks what is bound to the surface, and ·H a molecule or ligand that has taken up a hydrogen.", "rates": {"about": "Rates are by transition-state theory, from each named method's energies on r²SCAN+rVV10's structures, with a value for each temperature. The spread is the range of the methods' logarithms. rev-vdW-DF2 and optB88-vdW are close kin, so their agreement shows little. Gases are ideal, with their translation, rigid rotation, symmetry number and spin. Calculated vibrations are r²SCAN+rVV10's harmonic ones, of the whole molecule and of the surface's light atoms that it engages. A small imaginary one counts as real, and any under 50 cm⁻¹ is raised to that. Estimated vibrations come from a rule of ours, which turns a gas's rigid motions into soft vibrations and is fitted to calculated ones, so their prefactors are only typical ones. On 919 calculated states, most of them outside that fit, it misses the free energy's thermal part by 12% on average (about 13-fold in a rate at 280 °C), and by far more with bulky ligands, so it's shifted to match a like calculated state where there is one. For a bulky precursor that is bonded or reacting on an insulator's layer, that shift instead comes from fits of ours to how tightly its structure is held, made on about 4,000 calculated states. With each face left out in turn, they miss those states' thermal part by 5% on average (about threefold in a rate at 250 °C). They're less sure in the most crowded states, and at a top that is no saddle. On a conductor's layer the same fits are used, and are less sure, since they were made on insulators. They're corrected there by half of their mean miss on the clean face, for that precursor or else for others. Every site is taken to cover 0.2 nm², to match the calculated one, to ignore its neighbours and to trap each molecule that strikes it while it's empty. Desorption follows from that by detailed balance. “At once” marks a constant over kT/h, about 10¹³ s⁻¹, where this theory fails and no spread is given. A reaction's rate is how fast an unreacted site is converted for good, if that were its only reaction. A product can fall back until its by-product leaves, or until a further step uses it up, which is assumed to take a second. Only the time that a site spends unreacted is counted, so a rate can exceed that step's. A layer's group that leaves as a molecule counts as lost only once it's in the gas. An H atom that splits off an arriving molecule on a metal is assumed not to return. The rate includes the wait for a molecule, so it can't exceed the collisions, and methods that all reach that limit may still differ on the barrier. Tunnelling, other conformers and a weakly bound molecule's free gliding are left out, so the spread isn't the whole error. These are single steps on an ideal face, and not rates of growth.", "celsius": [150, 250, 350], "pressures_Pa": {"precursor": 10, "inhibitor": 100, "co-reactant": 100}}, "surfaces": {"TiN(100)": {"is": "bare TiN(100)", "work_function_eV": {"r²SCAN+rVV10": 2.79}}, "Al₂O₃": {"is": "amorphous Al₂O₃ with 7.2 OH per nm²", "note": "This is one patch of 1.1 nm² of one glass, whose sites differ from each other and from other patches'.", "slab's_band_edges_from_the_vacuum_eV": {"r²SCAN+rVV10": {"highest_filled": -6.72, "lowest_empty": -2.14}, "HSE06-D3(BJ)": {"highest_filled": -7.6, "lowest_empty": -1.92}}}}, "precursor_on_the_clean_surfaces": {"TiN(100)": {"cell": "1.16 nm², 104 atoms before the gas, 3×3 k-points and 510 eV", "whole_molecule": {"held_by": "no bond or hydrogen bond, going by distances", "bader_charge_of_the_bound_molecule_e": -0.06, "binding_energy_eV": {"rev-vdW-DF2": -0.72, "optB88-vdW": -0.88}, "vibrations": "calculated", "desorption": {"log10_prefactor_per_second_at_250_C": 16.1, "log10_rate_constant_per_second": {"r²SCAN+rVV10": [6.4, 8.3, 9.5], "rev-vdW-DF2": [8.7, 10.1, 11.0], "optB88-vdW": [8.5, 9.7]}}}, "fastest_reaction_by_r²SCAN+rVV10_at_250_C": {"equation": "Mo(C₆H₆)₂ → C₁₂H₁₁Mo* + H*, by C–H scission, on the face's metal atoms", "doubts": ["Some of these results are doubtful; see the notes after them."], "sort": "scission of one of its C–H bonds on the face's metal atoms", "lengths_at_its_top_Å": {"C–H, parting": 1.66}, "bader_charge_of_the_gas's_atoms_at_its_end_e": -0.66, "reaction_energy_eV": {"r²SCAN+rVV10": -2.59, "rev-vdW-DF2": -2.24, "optB88-vdW": -2.53, "spread": "0.35 eV (14%)"}, "vibrations": "calculated", "log10_prefactor_per_second_at_250_C": 12.4, "notes_on_the_results": {"doubts": ["Its reaction energy is that of a lower form of the product, to which no way was calculated."]}}, "other_reactions": [{"equation": "Mo(C₆H₆)₂ → C₁₂H₁₁Mo* + H*, by C–H scission, with the H going to the face's N", "r²SCAN+rVV10": {"reaction_energy_eV": -0.06}, "notes_on_the_results": {"doubts": ["At 250 °C its product mostly falls back."]}}]}, "Al₂O₃": {"cell": "1.11 nm², 111 atoms before the gas, 1×1 k-points and 540 eV", "whole_molecule": {"held_by": "no bond or hydrogen bond, going by distances", "shortest_distances_Å": {"its Mo to the face's H": 2.88}, "bader_charge_of_the_bound_molecule_e": 0.03, "binding_energy_eV": {"r²SCAN+rVV10": -0.92, "rev-vdW-DF2": -0.8, "optB88-vdW": -1.04, "HSE06-D3(BJ)": -1.03, "ωB97M-V": -1.0, "spread": "0.24 eV (26%)"}, "vibrations": "calculated", "desorption": {"log10_prefactor_per_second_at_250_C": 16.5, "log10_rate_constant_per_second": {"r²SCAN+rVV10": [7.0, 8.8, 10.0], "rev-vdW-DF2": [8.4, 9.9, 11.0], "optB88-vdW": [5.5, 7.6, 9.0], "HSE06-D3(BJ)": [5.6, 7.7, 9.1], "ωB97M-V": [6.0, 8.0, 9.4], "spread": [2.9, 2.3, 2.0]}}}, "fastest_reaction_by_r²SCAN+rVV10_at_250_C": {"equation": "Mo(C₆H₆)₂ → Mo(C₆H₆)* + C₆H₆", "doubts": ["Some of these results are doubtful; see the notes after them."], "sort": "loss of its C₆H₆ to the gas", "lengths_at_its_top_Å": {"Mo–O, forming": 2.78}, "vibrations": "calculated", "log10_prefactor_per_second_at_250_C": 13.5, "notes_on_the_results": {"doubts": ["Its saddle is that of one stage of the reaction, and wasn't joined to the reactants and the product, so a higher one may lie on the way."]}}}}, "inhibitor_on_the_clean_surfaces": {"TiN(100)": {"cell": "1.16 nm², 104 atoms before the gas, 3×3 k-points and 510 eV", "whole_molecule": {"held_by": "1 bond between its N and the face's Ti", "shortest_distances_Å": {"its N to the face's Ti": 2.37}, "bader_charge_of_the_bound_molecule_e": -0.05, "binding_energy_eV": {"r²SCAN+rVV10": -1.35, "rev-vdW-DF2": -1.16, "optB88-vdW": -1.31, "spread": "0.19 eV (14%)"}, "vibrations": "calculated", "desorption": {"log10_prefactor_per_second_at_250_C": 17.6, "log10_rate_constant_per_second": {"r²SCAN+rVV10": [2.8, 5.7, 7.6], "rev-vdW-DF2": [5.0, 7.5, 9.1], "optB88-vdW": [3.2, 6.0, 7.9], "spread": [2.2, 1.8, 1.5]}}}, "fastest_reaction_by_r²SCAN+rVV10_at_250_C": {"equation": "aniline → NHPh* + H*, by N–H scission, with the H going to the face's N", "doubts": ["Some of these results are doubtful; see the notes after them."], "sort": "scission of its N–H bond at the face's N", "lengths_at_its_top_Å": {"N–H, parting": 1.37, "H–N, forming": 1.25}, "bader_charge_of_the_gas's_atoms_at_its_end_e": -0.31, "reaction_energy_eV": {"r²SCAN+rVV10": -0.71, "rev-vdW-DF2": -0.42, "optB88-vdW": -0.57, "spread": "0.29 eV (41%)"}, "vibrations": "calculated and estimated", "log10_prefactor_per_second_at_250_C": 12.7, "notes_on_the_results": {"doubts": ["By r²SCAN+rVV10 at 250 °C its H could return within a second, so its rate holds only if that H is carried off."]}}, "other_reactions": [{"equation": "aniline → C₆H₆N* + H*, by C–H scission, on the face's metal atoms", "doubts": ["Some of these results are doubtful; see the notes after them."], "r²SCAN+rVV10": {"reaction_energy_eV": -0.55}, "notes_on_the_results": {"doubts": ["Its reaction energy is that of a lower form of the product, to which no way was calculated."]}}, {"equation": "aniline → C₆H₆N* + H*, by C–H scission, with the H going to the face's N", "r²SCAN+rVV10": {"reaction_energy_eV": -0.03}, "notes_on_the_results": {"doubts": ["At 250 °C its product mostly falls back."]}}]}, "Al₂O₃": {"cell": "1.11 nm², 111 atoms before the gas, 1×1 k-points and 540 eV", "whole_molecule": {"held_by": "1 bond between its N and the face's Al", "shortest_distances_Å": {"its N to the face's Al": 2.1}, "its_most_stretched_bond": "N–C, by 3%", "bader_charge_of_the_bound_molecule_e": 0.04, "binding_energy_eV": {"r²SCAN+rVV10": -1.44, "rev-vdW-DF2": -1.32, "optB88-vdW": -1.52, "HSE06-D3(BJ)": -1.51, "ωB97M-V": -1.55, "spread": "0.23 eV (16%)"}, "vibrations": "calculated", "desorption": {"log10_prefactor_per_second_at_250_C": 18.0, "log10_rate_constant_per_second": {"r²SCAN+rVV10": [2.4, 5.4, 7.4], "rev-vdW-DF2": [6.6, 8.4], "optB88-vdW": [1.5], "HSE06-D3(BJ)": [1.7, 4.8, 6.9], "ωB97M-V": [6.6]}}}, "fastest_reaction_by_r²SCAN+rVV10_at_250_C": {"equation": "OH* + aniline → NHPh* + H₂O", "sort": "condensation of its N–H with the face's O–H group", "lengths_at_its_top_Å": {"N–H, parting": 1.31, "H–O, forming": 1.21, "Al–N, forming": 1.96}, "reaction_energy_with_the_by_product_in_the_gas_eV": {"r²SCAN+rVV10": 0.28, "rev-vdW-DF2": 0.31, "optB88-vdW": 0.21, "HSE06-D3(BJ)": 0.16, "ωB97M-V": 0.24, "spread": "0.15 eV (54%)"}, "the_same_with_the_product_settled_to_a_lower_form_which_the_rates_do_not_use_eV": {"r²SCAN+rVV10": 0.14, "rev-vdW-DF2": 0.18, "optB88-vdW": 0.05, "HSE06-D3(BJ)": -0.06, "ωB97M-V": 0.05, "spread": "0.24 eV (171%)"}, "desorption_barrier_of_the_by_product_eV": {"r²SCAN+rVV10": 0.61, "rev-vdW-DF2": 0.57, "optB88-vdW": 0.6, "HSE06-D3(BJ)": 0.6, "ωB97M-V": 0.57, "spread": "0.04 eV (7%)"}, "vibrations": "calculated", "log10_prefactor_per_second_at_250_C": 12.6}, "other_reactions": [{"equation": "aniline → NHPh* + H*, by N–H scission", "r²SCAN+rVV10": {"reaction_energy_eV": -0.71}, "notes_on_the_results": {"doubts": ["At 250 °C its product mostly falls back."]}}]}}, "inhibitor_layers": {"TiN(100)": {"form": "a layer of C₆H₆N from aniline, held by N–Ti bonds (aniline → C₆H₆N* + ½ H₂)", "doubts": ["Some of these results are doubtful; see the notes after them."], "molecules_in_the_cell": 8, "height_Å": 6.5, "bonds_to_the_face": {"N–Ti": {"for_each_molecule": 1.0, "mean_Å": 1.97}}, "share_of_the_face_hidden_from_above": 0.92, "widest_opening_from_above_Å": 0.9, "widest_opening_with_one_missing_Å": 2.0, "energy_of_adding_the_first_eV": {"r²SCAN+rVV10": -1.27, "rev-vdW-DF2": -0.99, "optB88-vdW": -1.19, "spread": "0.28 eV (22%)"}, "loss_by_H₂": {"equation": "C₆H₆N* + H₂ → aniline + H*", "note": "In r²SCAN+rVV10 its top is crossed far faster than this, and the rate is set by the escape of what leaves.", "reaction_energy_with_the_by_product_adsorbed_eV": {"r²SCAN+rVV10": -0.02, "rev-vdW-DF2": 0.06, "optB88-vdW": 0.09, "spread": "0.11 eV"}, "reaction_energy_with_the_by_product_in_the_gas_eV": {"r²SCAN+rVV10": 1.66, "optB88-vdW": 1.86}, "vibrations": "calculated", "log10_rate_per_molecule_per_second": {"r²SCAN+rVV10": [-11.3, -7.4, -4.8], "rev-vdW-DF2": [-10.7, -6.9], "optB88-vdW": [-13.8, -9.4, -6.5]}}, "notes_on_the_results": {"doubts": ["The program warned of the cell with 4 molecules (density in vacuum).", "The program warned of the cell with 5 molecules (density in vacuum).", "The program warned of the cell with 6 molecules (density in vacuum).", "The program warned of the cell with 7 molecules (density in vacuum).", "The program warned of the cell with 8 molecules (density in vacuum).", "The program warned of the cell with 9 molecules (density in vacuum).", "The program warned of the layer with a hole (density in vacuum)."]}}, "Al₂O₃": {"form": "a layer of C₆H₆N from aniline, held by N–Al bonds, in place of some of the face's OH (aniline + OH* → C₆H₆N* + H₂O)", "molecules_in_the_cell": 5, "bonds_to_the_face": {"N–Al": {"for_each_molecule": 1.4, "mean_Å": 1.93}}, "hydrogen_bonds": {"the face's O–H to its N": {"for_each_molecule": 0.4, "mean_Å": 2.1}}, "share_of_the_face_hidden_from_above": 0.94, "widest_opening_from_above_Å": 1.5, "widest_opening_with_one_missing_Å": 2.7, "face's_protons_left_in_the_cell": {"O–H": 3}, "energy_of_adding_the_first_eV": {"r²SCAN+rVV10": 0.14, "rev-vdW-DF2": 0.19, "optB88-vdW": 0.05, "HSE06-D3(BJ)": -0.06, "ωB97M-V": 0.06, "spread": "0.25 eV (179%)"}, "loss_by_heat": {"equation": "C₆H₆N* + H* → aniline", "doubts": ["Some of these results are doubtful; see the notes after them."], "note": "In r²SCAN+rVV10 its top is crossed far faster than this, and the rate is set by the escape of what leaves.", "reaction_energy_with_the_by_product_adsorbed_eV": {"r²SCAN+rVV10": -0.53, "rev-vdW-DF2": -0.49, "optB88-vdW": -0.52, "HSE06-D3(BJ)": -0.57, "ωB97M-V": -0.64, "spread": "0.15 eV (28%)"}, "reaction_energy_with_the_by_product_in_the_gas_eV": {"r²SCAN+rVV10": 1.11, "rev-vdW-DF2": 1.03, "optB88-vdW": 1.32, "HSE06-D3(BJ)": 1.11, "ωB97M-V": 1.23, "spread": "0.29 eV (26%)"}, "vibrations": "calculated", "log10_rate_per_molecule_per_second": {"r²SCAN+rVV10": [0.8, 6.6], "rev-vdW-DF2": [2.2, 5.4, 7.5], "optB88-vdW": [-1.5, 2.4, 5.0], "HSE06-D3(BJ)": [0.4, 6.3], "ωB97M-V": [-1.8, 2.1, 4.8]}, "notes_on_the_results": {"doubts": ["The layer is crowded, in that its weakest molecule gains 0.3 eV less than a lone one in r²SCAN+rVV10. Any one molecule's loss can relieve that, so a fast loss may only thin the layer."]}}, "loss_by_H₂": {"equation": "C₆H₆N* + H₂ → aniline + H*", "doubts": ["Some of these results are doubtful; see the notes after them."], "reaction_energy_with_the_by_product_in_the_gas_eV": {"r²SCAN+rVV10": 1.55, "rev-vdW-DF2": 1.4, "optB88-vdW": 1.68, "HSE06-D3(BJ)": 1.52, "ωB97M-V": 1.68, "spread": "0.28 eV (18%)"}, "vibrations": "calculated", "log10_rate_per_molecule_per_second": {"r²SCAN+rVV10": [-16.8, -12.8, -10.2], "rev-vdW-DF2": [-16.6, -12.7, -10.0], "optB88-vdW": [-16.9, -12.9, -10.2], "HSE06-D3(BJ)": [-17.0, -13.0], "ωB97M-V": [-18.5, -14.3, -11.4]}, "notes_on_the_results": {"doubts": ["The layer is crowded, in that its weakest molecule gains 0.3 eV less than a lone one in r²SCAN+rVV10. Any one molecule's loss can relieve that, so a fast loss may only thin the layer."]}}, "notes_on_the_results": {"doubts": ["At 200 °C, with the inhibitor at 100 Pa and what it gives off at 0.1 Pa, this layer's free energy is about 1.2 eV a cell above that of the clean face, by r²SCAN+rVV10 and a lone molecule's thermal terms. So it would fill only with more of the inhibitor, or less of that gas."]}}}, "precursor_on_a_full_layer": {"TiN(100)": {"cell": "1.78 nm², with 264 atoms in the slab and its layer, 2×2 k-points and a cutoff of 510 eV", "not_searched": ["The clean face's reaction Mo(C₆H₆)₂ → C₁₂H₁₁Mo* + H*, by C–H scission, with the H going to the face's N wasn't searched here."], "whole_molecule": {"held_by": "no bond or hydrogen bond, going by distances", "shortest_distances_Å": {"its C to an inhibitor's H": 2.65}, "height_of_its_Mo_above_the_undisturbed_layer's_highest_heavy_atom_Å": 3.8, "bader_charge_of_the_bound_molecule_e": 0.19, "binding_energy_eV": {"r²SCAN+rVV10": -0.61, "rev-vdW-DF2": -0.54, "optB88-vdW": -0.73, "spread": "0.19 eV (31%)"}, "vibrations": "estimated", "desorption": {"log10_prefactor_per_second_at_250_C": 16.4, "log10_rate_constant_per_second": {"r²SCAN+rVV10": [10.5, 11.7, 12.4], "rev-vdW-DF2": [11.3, 12.3, 12.9], "optB88-vdW": [9.0, 10.5, 11.4], "spread": [2.3, 1.8, 1.5]}}}, "fastest_reaction_by_r²SCAN+rVV10_at_250_C": {"equation": "Mo(C₆H₆)₂ → C₁₂H₁₁Mo* + H*, by C–H scission, with the H going to an inhibitor's N", "doubts": ["Some of these results are doubtful; see the notes after them."], "sort": "scission of one of its C–H bonds at an inhibitor's N", "lengths_at_its_top_Å": {"C–H, parting": 1.45}, "reaction_energy_eV": {"r²SCAN+rVV10": 3.4, "rev-vdW-DF2": 3.7, "optB88-vdW": 3.35, "spread": "0.35 eV (10%)"}, "vibrations": "estimated", "log10_prefactor_per_second_at_250_C": 11.1, "notes_on_the_results": {"doubts": ["By r²SCAN+rVV10 at 250 °C its product mostly falls back, so its rate rests on the assumed further step, and would be higher if that is quicker."]}}}, "Al₂O₃": {"note": "These take the layer as given, though r²SCAN+rVV10 doesn't show it to stay at 150 or 250 or 350 °C.", "cell": "1.11 nm², with 166 atoms in the slab and its layer, 1×1 k-points and a cutoff of 540 eV", "whole_molecule": {"held_by": "no bond or hydrogen bond, going by distances", "shortest_distances_Å": {"its H to an inhibitor's H": 2.26}, "height_of_its_Mo_above_the_undisturbed_layer's_highest_heavy_atom_Å": 3.0, "bader_charge_of_the_bound_molecule_e": 0.01, "binding_energy_eV": {"r²SCAN+rVV10": -0.59, "rev-vdW-DF2": -0.5, "optB88-vdW": -0.72, "HSE06-D3(BJ)": -0.62, "spread": "0.22 eV (37%)"}, "vibrations": "estimated", "desorption": {"log10_prefactor_per_second_at_250_C": 16.4, "log10_rate_constant_per_second": {"r²SCAN+rVV10": [10.7, 11.9, 12.6], "rev-vdW-DF2": [11.8, 12.7, "at once"], "optB88-vdW": [9.1, 10.6, 11.5], "HSE06-D3(BJ)": [11.5, 12.3]}}}}}, "precursor_on_a_layer_with_one_molecule_missing": {"TiN(100)": {"cell": "1.78 nm², with 251 atoms in the slab and its layer, 2×2 k-points and a cutoff of 510 eV", "not_searched": ["The clean face's reaction Mo(C₆H₆)₂ → C₁₂H₁₁Mo* + H*, by C–H scission, with the H going to the face's N wasn't searched here."], "whole_molecule": {"held_by": "no bond or hydrogen bond, going by distances", "shortest_distances_Å": {"its C to the face's Ti": 2.79}, "bader_charge_of_the_bound_molecule_e": 0.09, "binding_energy_eV": {"r²SCAN+rVV10": -0.85, "rev-vdW-DF2": -0.62, "optB88-vdW": -0.98, "spread": "0.36 eV (42%)"}, "vibrations": "estimated", "desorption": {"log10_prefactor_per_second_at_250_C": 16.4, "log10_rate_constant_per_second": {"r²SCAN+rVV10": [7.7, 9.4, 10.5], "rev-vdW-DF2": [10.4, 11.6, 12.4], "optB88-vdW": [6.1, 8.1, 9.4], "spread": [4.3, 3.0]}}}, "fastest_reaction_by_r²SCAN+rVV10_at_250_C": {"equation": "[C₆H₆N]* + Mo(C₆H₆)₂ → [C₆H₆N]Mo(C₆H₆)* + C₆H₆, where the inhibitor's group is in square brackets", "doubts": ["Some of these results are doubtful; see the notes after them."], "sort": "an attack at a lone pair of the inhibitor's N", "lengths_at_its_top_Å": {"Mo–C, parting": 2.66, "Mo–N, forming": 2.54}, "reaction_energy_with_the_by_product_in_the_gas_eV": {"r²SCAN+rVV10": 1.38, "rev-vdW-DF2": 1.36, "optB88-vdW": 1.15, "spread": "0.23 eV (17%)"}, "vibrations": "estimated", "log10_prefactor_per_second_at_250_C": 10.7, "notes_on_the_results": {"doubts": ["Its saddle wasn't followed down to the reactants and the products.", "In the learned potential its products didn't keep the equation's bonds while they lay together on the surface, so only their energy apart is given.", "Other bonds changed too, or an inhibitor was pushed up, and the energies include that."]}}, "other_reactions": [{"equation": "Mo(C₆H₆)₂ → C₁₂H₁₁Mo* + H*, by C–H scission, with the H going to an inhibitor's N", "notes_on_the_results": {"doubts": ["At 250 °C its product mostly falls back."]}}]}, "Al₂O₃": {"note": "These take the layer as given, though r²SCAN+rVV10 doesn't show it to stay at 150 or 250 or 350 °C.", "cell": "1.11 nm², with 155 atoms in the slab and its layer, 1×1 k-points and a cutoff of 540 eV", "whole_molecule": {"held_by": "no bond or hydrogen bond, going by distances", "shortest_distances_Å": {"its H to an inhibitor's H": 2.37}, "height_of_its_Mo_above_the_undisturbed_layer's_highest_heavy_atom_Å": 2.4, "bader_charge_of_the_bound_molecule_e": 0.0, "binding_energy_eV": {"r²SCAN+rVV10": -0.68, "rev-vdW-DF2": -0.57, "optB88-vdW": -0.83, "HSE06-D3(BJ)": -0.75, "spread": "0.26 eV (38%)"}, "vibrations": "estimated", "desorption": {"log10_prefactor_per_second_at_250_C": 16.4, "log10_rate_constant_per_second": {"r²SCAN+rVV10": [9.7, 11.0, 11.9], "rev-vdW-DF2": [10.9, 12.0, 12.7], "optB88-vdW": [7.9, 9.5, 10.6], "HSE06-D3(BJ)": [8.8, 11.3]}}}}}, "comparison": {"about": "These are calculated steps on ideal slabs, and no forecast of whether or where a film grows, even where the methods agree. A rule that we built on such steps called 22 of 50 published cases of selective deposition rightly (44%), where always saying “no selectivity” gets 25. What follows comes from the same states as the rates above. The precursor's uptake is how often an empty site gains it for at least a second. Where the bound molecule stays that long, every collision is assumed to count, less any that a calculated saddle before that state turns back. Otherwise it's the collisions times the chance of its likeliest reaction that leaves its central atom there. It has a range where a product can fall back or carry that atom off, or where the whole molecule, if it ignored its neighbours, would fill most sites but leaves within a second, as the further step that uses that state up takes a second or no time. Where r²SCAN+rVV10 has a by-product leave within that second, its calculated exit is the further step, and gives no range. By our own criterion the inhibitor stays where a lone molecule takes the layer's form within 100 s at 100 Pa, and then can't return to the gas within a second. A form that loses an H to a metal, or an acidic one to a bare metallic nitride's N or a metal's adsorbed O (whose hop to the metal is assumed), stays instead unless it's over 0.2 eV uphill in free energy, with that H adsorbed or gone as H₂ at 0.1 Pa, and always where we lack the H's energy. The layer is then taken to be complete, unless heat removes one of its molecules, or takes one over the top of a scission on a metal (other than a β hydrogen's), within a second, which may only thin it, and the precursor then has no rate. Nor has it where a form that wouldn't last crosses such a top, or loses one of two fragments other than H, sooner than it returns to the gas. Otherwise, where no form stays the surface is taken to be clean, though a few molecules may still break there, and where only another form does, whose layer wasn't calculated, the precursor has no rate. A layer is full by our own cut-off on what a further molecule gains, and a missing molecule's site is as it was before the inhibitor came. Further bonds, cross-links and reactions of a molecule's leftover ligands are left out, and only a few sorts of loss were searched. A form that has given off a by-product is assumed not to return, though on a hydroxylated oxide it might, by taking a neighbouring OH's proton.", "the_inhibitor's_fate": {"TiN(100)": {"note": "These leave out its decomposition, which has no calculated rate.", "r²SCAN+rVV10": ["stays unless it decomposes", "stays unless it decomposes", "stays unless it decomposes"], "rev-vdW-DF2": ["stays unless it decomposes", "stays unless it decomposes", "stays unless it decomposes"], "optB88-vdW": ["stays unless it decomposes", "stays unless it decomposes", "stays unless it decomposes"]}, "Al₂O₃": {"r²SCAN+rVV10": ["reacts too slowly to stay", "thins or decomposes", "thins or decomposes"], "rev-vdW-DF2": ["reacts too slowly to stay", "reacts too slowly to stay", "reacts too slowly to stay"], "optB88-vdW": ["reacts too slowly to stay", "thins or decomposes", "thins or decomposes"], "HSE06-D3(BJ)": ["reacts too slowly to stay", "thins or decomposes", "thins or decomposes"], "ωB97M-V": ["reacts too slowly to stay", "reacts too slowly to stay", "thins or decomposes"]}}, "log10_of_the_precursor's_uptake_on_TiN(100)_over_that_on_Al₂O₃": {"without the inhibitor": {"rev-vdW-DF2": [7.4, 4.8], "optB88-vdW": [4.1, 2.5]}}, "at_250_C": {"the inhibitor": "By r²SCAN+rVV10, on TiN(100) the inhibitor stays unless it decomposes, and on Al₂O₃ it thins or decomposes. On TiN(100) the layer's form lasts only if the H that it loses is carried off. On TiN(100) no rate is given for the layer's loss by heat. On Al₂O₃ heat removes a better-held molecule of the layer in about 10^-4 s (C₆H₆N* + H* → aniline, +1.1 eV). What that leaves can differ from the calculated gap. By rev-vdW-DF2 and ωB97M-V, on Al₂O₃ it reacts too slowly to stay.", "without the inhibitor": "By r²SCAN+rVV10, on TiN(100) the precursor is taken up by reacting (Mo(C₆H₆)₂ → C₁₂H₁₁Mo* + H*, by C–H scission, on the face's metal atoms), at about 10^-2 s⁻¹. On Al₂O₃ the precursor is taken up by reacting (Mo(C₆H₆)₂ → Mo(C₆H₆)* + C₆H₆), at about 10^-8 s⁻¹. On Al₂O₃ part of that reaction's way has no calculated top, so the rate may be too high. On Al₂O₃ that reaction may have an easier way than the one that is given, so the rate may be too low. Its calculated uptake is at least tenfold faster on TiN(100) by all 3 methods."}}, "run_times": {"about": "Measured hours of all the calculations that this pair draws on, most of which other records share. A card is a GPU.", "programs": ["dft", "dft", "PET-MAD-S 1.6.0", "simple-dftd3 1.7"], "r²SCAN+rVV10": {"core_hours": 1464.69, "card_hours": 0.37}, "rev-vdW-DF2": {"core_hours": 154.23}, "optB88-vdW": {"core_hours": 180.12}, "HSE06-D3(BJ)": {"core_hours": 16.7, "card_hours": 0.13}, "ωB97M-V": {"core_hours": 3.74, "card_hours": 0.18}, "searches, and other runs": {"core_hours": 999.21, "card_hours": 0.37}}}